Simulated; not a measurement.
{"formula": "Sc2Mg3Ag2Au", "space_group": "P-4m2", "property": "orbital make-up of the electronic states", "method": {"name": "r²SCAN, with Löwdin's projections of the states", "program": "our DFT code", "known_error": "In our tests on 61 crystals, our DFT code and VASP agreed within 0.05 eV on a centre and 1 point on a share nine times in ten, but another choice of orbitals often changes a share by 10 to 60% of itself, and typically moves a centre by 0.1 eV, or by 0.3 for an early metal's d and 0.7 for a metal's p."}, "notes": ["Our DFT code projects the states on free atoms' orbitals, made orthogonal by Löwdin's method, and our own script averages over energy, so counts and shares are approximate.", "A shell's centre is the mean energy of the middle 80% of its filled states, over all its element's atoms, and its marks are the means around their 10% and 90% points. Its count includes its share of the bonds, so a formally empty shell has one too.", "Energies are from the Fermi level, and states are counted down to −12 eV, or −17 for Sc 3d. A shell may have gaps between its marks, so its centre is a mean and needn't be a level. Weight in a distant band can pull a mark far out, and the centre too.", "Densities of states are of both spins, and are converged to about 5%, except beside narrow peaks and in dips. Those at the Fermi level are averaged over about 0.1 eV, so beside a steep edge they take in its tail.", "The rest of the states lies in shells that aren't named, such as most elements' outer s, or in no orbital, as between the atoms. Most metals' empty p shells aren't projected on, so their neighbours' counts and shares take in part of that weight.", "The d shell of Sc is wide enough to take in part of the neighbours' states, so its weight in the filled states and at the Fermi level can be too high.", "These states are calculated without spin–orbit coupling, which would split Au 5d."], "structure": {"cell": {"a": 4.759, "c": 6.845}, "sites": [["Sc", "2g", 0, 0.5, 0.2691], ["Mg", "1a", 0, 0, 0], ["Mg", "2g", 0, 0.5, 0.7434], ["Ag", "1b", 0.5, 0.5, 0], ["Ag", "1d", 0, 0, 0.5], ["Au", "1c", 0.5, 0.5, 0.5]], "relaxed_in": "r²SCAN", "starting_structure": "a calculated one from the Open Quantum Materials Database"}, "values": {"filled_shells": {"Sc 3d": {"electrons_per_atom": 2.1, "centre_eV": -1.62, "lower_mark_eV": -5.3, "upper_mark_eV": -0.2}, "Ag 4d": {"electrons_per_atom": 9.8, "centre_eV": -5.21, "lower_mark_eV": -5.8, "upper_mark_eV": -4.6}, "Au 5d": {"electrons_per_atom": 9.7, "centre_eV": -5.06, "lower_mark_eV": -5.8, "upper_mark_eV": -4.2}}, "states_at_the_fermi_level_per_eV_per_atom": 0.52, "mean_states_per_eV_per_atom_in_ranges_from_the_fermi_level": {"−1.5 to 0 eV": 0.49, "−0.3 to 0 eV": 0.6, "0 to 0.3 eV": 0.47, "0 to 1.5 eV": 0.48}, "shares_at_the_fermi_level_percent": {"Sc 3d": 58, "Ag 4d": 2, "Au 5d": 2, "the rest": 38}, "states_at_the_fermi_level_per_eV_per_atom_of_its_element": {"Sc 3d": 1.21, "Ag 4d": 0.05, "Au 5d": 0.077}}, "ground_state": {"method": "r²SCAN", "program": "our DFT code", "energy_above_hull_meV_per_atom": 42, "magnetic_order": "none"}, "notes_on_the_results": {"notes": ["Within 1.5 eV of the Fermi level the density of states, per eV and atom and averaged over about 0.1 eV, is highest (1.19) at the upper end of that range. Within 1.5 eV of the Fermi level it is lowest (0.32) at the lower end of that range."]}, "run_times": {"this_property": ["Our DFT code, r²SCAN single point with density of states (8 atoms, 320 k-points, 1,960-point k-mesh for the density of states): 25 s on 16 vCPUs (AMD EPYC)."]}}